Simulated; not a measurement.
{"fragment": "NH2", "formula": "H2N", "covered_by": "acac*, 3 in the cell, or 1.7 a nm²", "abbreviations": {"acac": "acetylacetonate, C5H7O2"}, "face": "Rh(211)", "about": "Part of a network of reactions for the thermal atomic layer deposition of Rh on itself. The slab was cut from the crystal at rev-vdW-DF2's lattice (a = 3.811 Å), and is 8.4 Å thick, with its lowest 50% of atoms held. It has (111) terraces three atoms wide, between (100) steps. In rev-vdW-DF2's tests of this slab with Cl, CO and an adatom, a finer k-mesh than the energies' moved an energy of adsorption by up to 0.02 eV (1.3%), a wider cell (where the site was the same) by 0.006 eV (0.4%), and more held layers by 0.03 eV (1.7%), where the percentages are of those energies' mean size. The clean slab has no moment in rev-vdW-DF2, but r²SCAN+rVV10 has a magnetic state that is 2 meV an atom lower, which isn't used.", "method": "Plane-wave PAW DFT in our DFT code. rev-vdW-DF2 made the structures and vibrations, from starts that learned potentials proposed, and r²SCAN+rVV10, optB88-vdW and RPBE are single points on those structures. optB88-vdW is close kin to rev-vdW-DF2, so their agreement shows little. RPBE has no dispersion, so it binds large fragments too weakly, to the slab and to each other. A star marks what is adsorbed. Energies are electronic, with no zero-point energy unless they say so. PET-MAD ran with D3 dispersion. The slab is Rh120, with its lowest 60 atoms held, in a cell of 1.78 nm² by 25 Å, with a dipole correction. Its k-mesh is 2×2 shifted for structures and 2×2 shifted for energies, which are extrapolated from a Gaussian smearing of 0.2 eV. Each energy had a search for lower electronic states. rev-vdW-DF2's also tested for a magnet, and the other methods have spin only where it found one. In a bond or a structure the slab's atoms are marked (s) and the layer's (l), and z is from the slab's highest atom under the layer alone. Atoms count as bonded within 1.22 times the sum of their covalent radii plus 0.1 Å, and hollows of different stacking aren't told apart. Wavenumbers are with the slab held still, so by the reduced mass the stretch of a bond to one of its atoms is too low, by up to about half where that atom is much the lighter. The layer is held still too, so the stretch of a heavy atom's bond to one of its light atoms can be several times too low. The layer's copies are spectators, and whatever the equation names is added to them. Every structure has that same count, which stay whole on the slab but are arranged anew, and its energy is taken against the layer alone, as its own search arranged it, which needn't be the lowest way. What is added can squeeze the spectators into the rest of a small cell, which can cost more than on a wide face at this coverage. Only a metal atom that is added, bare or in a complex, may bond to spectators, and not if one of its ligands is their like. Any other bond to one counts as another species, and so as another step. Whether such a layer would form, or last at a process's temperature, isn't tested here.", "the_layer_alone_in_rev-vdW-DF2": {"copies_by_their_bonds": {"C to 1 Rh (×2); O to 1 Rh (×2)": 2, "C to 1 Rh (×3); O to 1 Rh (×2)": 1}}, "known_errors": ["Against 9 binding energies of H, O and small molecules on Ru, Rh and Ir, derived from measurements, the mean absolute error was 0.33 eV (29% of the mean size) in rev-vdW-DF2, 0.49 (43%) in r²SCAN+rVV10, 0.33 (29%) in optB88-vdW and 0.29 (25%) in RPBE. In rev-vdW-DF2, all of them were too strong. RPBE's error is mostly that of NH₃ and two alkanes, which it binds too weakly or not at all. In rev-vdW-DF2, 7 differences between them of over 0.2 eV (0.61 on average) were 25% off, and 100% had the right sign. So rev-vdW-DF2 missed our pass mark (0.2 eV and 25%, with differences under 50% off and 85% right in sign). Trends between faces are barely tested. No measured case had a halogen, a precursor or a large ligand, or was on Mo or a compound.", "That check is of clean faces. Among spectators only two values were checked, water's binding among O on Ru and CO's barrier to burning among O on Rh (with 0.44 of a layer, against the measured 0.5), and the mean absolute error was 0.18 eV (20% of the mean size) in rev-vdW-DF2, 0.33 (37%) in r²SCAN+rVV10, 0.18 (21%) in optB88-vdW and 0.27 (30%) in RPBE. These are too few for a pass.", "A lower arrangement may exist. A fragment that is no step's reactant has seldom had such a start.", "Of 161 random states and tops on covered faces, a search twice as long from another seed found one lower by over 0.1 eV for 29 (18%), by 1.12 eV at most, and only a higher one for 25. It found one for 1 of the 2 that had none.", "In 14 random cases with no spin in the narrower cells, VASP's r²SCAN+rVV10 gave the saddles' heights over their two ends within 0.008 eV of this program's on average (1.0% of their mean size), and 0.04 eV at worst."], "search": "The learned potential PET-MAD relaxed 66 starts, and then 32 changes to the lowest. Some were set aside, as it bonded to a spectator (8 starts); a spectator broke up (4 starts). Another learned potential relaxed the lowest again. DFT relaxed 4 of the proposed structures.", "reaction": "NH3(g) → NH2* + 0.5 H2(g)", "its_energy_eV": {"covered": {"rev-vdW-DF2": -0.92, "r²SCAN+rVV10": -1.01, "optB88-vdW": -0.94, "RPBE": -0.42, "range": "0.59 eV, 72% of their mean size (0.09 eV without RPBE)", "signs": "agree"}, "clean": {"rev-vdW-DF2": -0.99, "r²SCAN+rVV10": -1.08, "optB88-vdW": -1.0, "RPBE": -0.52}}, "rise_from_the_clean_face_eV": {"rev-vdW-DF2": 0.07, "r²SCAN+rVV10": 0.06, "optB88-vdW": 0.06, "RPBE": 0.1, "range": "0.04 eV, of values near zero (0.01 eV without RPBE)", "signs": "agree"}, "in_rev-vdW-DF2": {"bonded": "N to 2 Rh", "bonded_on_the_clean_face": "N to 2 Rh", "bonds_to_the_slab_Å": {"N1–Rh(s)": [2.05, 2.05]}, "own_bonds_Å": {"N1–H2": 1.02, "N1–H3": 1.02}, "bader_charge_e": -0.25, "bader_charges_e": {"N1": -0.99, "H2": 0.37, "H3": 0.37}, "work_function_eV": {"the_layer_alone": 4.52, "with_it": 4.37}, "wavenumbers_cm-1": "75 335 480 619 664 704 1473 3350 3447", "to_the_nearest_spectators_Å": ["H2–H(l) 3.44", "H2–H(l) 3.58", "H2–H(l) 3.65"], "structure_Å": "N1 0.00 0.00 1.49; H2 0.93 0.19 1.88; H3 -0.68 -0.15 2.24; Rh(s) -0.58 1.24 -0.04; Rh(s) -0.06 -1.36 -0.05; H(l) 4.06 -1.22 2.03; H(l) 2.86 3.09 2.70; H(l) 2.67 -3.02 1.99"}, "notes": ["Some of the clean face's values are from a cell of another width."], "run_times": ["a search for a fragment's layers with the learned potential PET-MAD (260 atoms): 11,988 s on 16 vCPUs (AMD EPYC).", "anneals by molecular dynamics, and relaxations with a learned potential, and not DFT (162 atoms): 139 s on one shared H100.", "relaxations with a learned potential, and not DFT, 2 runs (162 to 165 atoms): 3 s each on one shared H100.", "rev-vdW-DF2 relaxation of a slab in our DFT code, 8 runs (162 to 165 atoms): 449 to 3,050 s each on 16 vCPUs (AMD EPYC, Intel Xeon).", "rev-vdW-DF2 single point on a slab in our DFT code, with a search for lower electronic states, 4 runs (162 to 165 atoms): 250 to 531 s each on 16 vCPUs (AMD EPYC, Intel Xeon).", "a search for a fragment's poses with the learned potential PET-MAD (123 atoms): 302 s on 16 vCPUs (Intel Xeon).", "a search for a fragment's poses among spectators with the learned potential PET-MAD (165 atoms): 981 s on 16 vCPUs (AMD EPYC).", "r²SCAN+rVV10 single point on a slab in our DFT code, with a search for lower electronic states, 2 runs (162 to 165 atoms): 286 to 454 s each on 16 vCPUs (AMD EPYC, Intel Xeon).", "optB88-vdW single point on a slab in our DFT code, with a search for lower electronic states, 2 runs (162 to 165 atoms): 106 to 207 s each on 16 vCPUs (AMD EPYC, Intel Xeon).", "RPBE single point on a slab in our DFT code, with a search for lower electronic states, 2 runs (162 to 165 atoms): 119 to 128 s each on 16 vCPUs (Intel Xeon).", "rev-vdW-DF2 force constants of an adsorbate by finite differences in our DFT code (165 atoms): 1,261 s on 16 vCPUs (Intel Xeon)."]}